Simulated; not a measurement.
{"formula": "Ba2Y(CO3)2F3", "space_group": "Pbcn", "property": "Raman spectrum", "method": {"name": "harmonic modes at Γ, from force constants, Born charges and Raman tensors by perturbation theory in r²SCAN, with Placzek's formula for a powder's areas at 532 nm and 300 K, off resonance", "program": "The DFT code, with our own scripts for the modes, their symmetries and their areas", "known_error": "In our tests on 40 insulators, half of 110 measured Raman lines were met within 1.4%, and nine in ten within 7%; the line of largest area was the one that is measured strongest in 8 of 10 crystals (whose spectra we took from memory), and no efficiency was set against a measured one."}, "notes": ["Strongest means of largest area. Widths aren't calculated, and a narrow line may stand taller.", "Only a few kinds of bond are examined in naming a mode's motion, so it may also stretch others.", "The remaining notes are on the crystal's structure and ground state.", "The gap in r²SCAN is typically 20 to 30% too narrow, by our tests."], "values": {"lines_allowed_by_symmetry": 84, "strongest_line_cm-1": 1092, "strongest_line_percent_of_area": 15, "strongest_line_efficiency_1e-9_per_cm_per_sr": 23, "total_efficiency_1e-9_per_cm_per_sr": 150, "lines": [{"frequency_cm-1": 57, "symmetry": "B1g", "area_percent_of_strongest": 5, "kinetic_energy_and_motion": "Ba 44%, Y 23%, O 20%"}, {"frequency_cm-1": 66, "symmetry": "Ag", "area_percent_of_strongest": "<1", "kinetic_energy_and_motion": "Ba 44%, Y 23%, O 20%"}, {"frequency_cm-1": 71, "symmetry": "B3g", "area_percent_of_strongest": 3, "kinetic_energy_and_motion": "Ba 58%, O 24%"}, {"frequency_cm-1": 82, "symmetry": "B3g", "area_percent_of_strongest": "<1", "kinetic_energy_and_motion": "Ba 77%"}, {"frequency_cm-1": 85, "symmetry": "B1g", "area_percent_of_strongest": "<1", "kinetic_energy_and_motion": "Ba 35%, O 27%, Y 17%"}, {"frequency_cm-1": 86, "symmetry": "Ag", "area_percent_of_strongest": 5, "kinetic_energy_and_motion": "Ba 94%"}, {"frequency_cm-1": 93, "symmetry": "B2g", "area_percent_of_strongest": 27, "kinetic_energy_and_motion": "Ba 45%, Y 26%, O 21%"}, {"frequency_cm-1": 98, "symmetry": "B1g", "area_percent_of_strongest": 4, "kinetic_energy_and_motion": "Ba 85%"}, {"frequency_cm-1": 100, "symmetry": "B3g", "area_percent_of_strongest": "<1", "kinetic_energy_and_motion": "Ba 78%"}, {"frequency_cm-1": 103, "symmetry": "Ag", "area_percent_of_strongest": 8, "kinetic_energy_and_motion": "Ba 78%"}, {"frequency_cm-1": 107, "symmetry": "B2g", "area_percent_of_strongest": 8, "kinetic_energy_and_motion": "Ba 86%"}, {"frequency_cm-1": 110, "symmetry": "B3g", "area_percent_of_strongest": 6, "kinetic_energy_and_motion": "Ba 58%, O 20%"}, {"frequency_cm-1": 111, "symmetry": "B1g", "area_percent_of_strongest": 19, "kinetic_energy_and_motion": "Ba 82%"}, {"frequency_cm-1": 115, "symmetry": "B2g", "area_percent_of_strongest": "<1", "kinetic_energy_and_motion": "Ba 94%"}, {"frequency_cm-1": 122, "symmetry": "Ag", "area_percent_of_strongest": 2, "kinetic_energy_and_motion": "Ba 50%, O 31%"}, {"frequency_cm-1": 134, "symmetry": "B2g", "area_percent_of_strongest": 17, "kinetic_energy_and_motion": "Ba 56%, O 35%"}, {"frequency_cm-1": 136, "symmetry": "B3g", "area_percent_of_strongest": "<1", "kinetic_energy_and_motion": "Y 56%, O 22%"}, {"frequency_cm-1": 139, "symmetry": "B1g", "area_percent_of_strongest": 29, "kinetic_energy_and_motion": "O 56%, Y 17%"}, {"frequency_cm-1": 147, "symmetry": "Ag", "area_percent_of_strongest": 14, "kinetic_energy_and_motion": "O 72%"}, {"frequency_cm-1": 153, "symmetry": "B1g", "area_percent_of_strongest": 1, "kinetic_energy_and_motion": "O 45%, F 38%"}, {"frequency_cm-1": 158, "symmetry": "B1g", "area_percent_of_strongest": "<1", "kinetic_energy_and_motion": "Y 32%, F 27%, Ba 21%"}, {"frequency_cm-1": 162, "symmetry": "B2g", "area_percent_of_strongest": "<1", "kinetic_energy_and_motion": "O 76%"}, {"frequency_cm-1": 166, "symmetry": "B3g", "area_percent_of_strongest": "<1", "kinetic_energy_and_motion": "O 57%, F 16%; shifts CO₃ groups"}, {"frequency_cm-1": 170, "symmetry": "B3g", "area_percent_of_strongest": 8, "kinetic_energy_and_motion": "O 51%, Y 22%"}, {"frequency_cm-1": 171, "symmetry": "Ag", "area_percent_of_strongest": 30, "kinetic_energy_and_motion": "O 50%, F 19%, Ba 18%"}, {"frequency_cm-1": 184, "symmetry": "B2g", "area_percent_of_strongest": "<1", "kinetic_energy_and_motion": "O 66%, F 26%"}, {"frequency_cm-1": 188, "symmetry": "B1g", "area_percent_of_strongest": 1, "kinetic_energy_and_motion": "F 43%, O 37%"}, {"frequency_cm-1": 191, "symmetry": "Ag", "area_percent_of_strongest": 24, "kinetic_energy_and_motion": "O 73%; shifts CO₃ groups"}, {"frequency_cm-1": 200, "symmetry": "B3g", "area_percent_of_strongest": "<1", "kinetic_energy_and_motion": "F 64%, O 28%"}, {"frequency_cm-1": 206, "symmetry": "B2g", "area_percent_of_strongest": 5, "kinetic_energy_and_motion": "F 43%, O 36%"}, {"frequency_cm-1": 207, "symmetry": "B3g", "area_percent_of_strongest": 6, "kinetic_energy_and_motion": "F 64%, O 18%"}, {"frequency_cm-1": 214, "symmetry": "Ag", "area_percent_of_strongest": 12, "kinetic_energy_and_motion": "O 60%, F 26%"}, {"frequency_cm-1": 219, "symmetry": "B1g", "area_percent_of_strongest": 1, "kinetic_energy_and_motion": "O 46%, F 25%, Y 21%"}, {"frequency_cm-1": 223, "symmetry": "B2g", "area_percent_of_strongest": "<1", "kinetic_energy_and_motion": "O 48%, F 46%"}, {"frequency_cm-1": 230, "symmetry": "Ag", "area_percent_of_strongest": 29, "kinetic_energy_and_motion": "F 62%, O 25%"}, {"frequency_cm-1": 231, "symmetry": "B1g", "area_percent_of_strongest": "<1", "kinetic_energy_and_motion": "O 45%, F 45%"}, {"frequency_cm-1": 232, "symmetry": "B3g", "area_percent_of_strongest": 7, "kinetic_energy_and_motion": "F 52%, O 41%"}, {"frequency_cm-1": 234, "symmetry": "Ag", "area_percent_of_strongest": 11, "kinetic_energy_and_motion": "F 71%, Y 26%"}, {"frequency_cm-1": 239, "symmetry": "B2g", "area_percent_of_strongest": 14, "kinetic_energy_and_motion": "F 52%, O 35%"}, {"frequency_cm-1": 239, "symmetry": "B3g", "area_percent_of_strongest": 7, "kinetic_energy_and_motion": "O 54%, F 38%"}, {"frequency_cm-1": 240, "symmetry": "B1g", "area_percent_of_strongest": 1, "kinetic_energy_and_motion": "F 42%, Y 28%, O 26%"}, {"frequency_cm-1": 250, "symmetry": "B2g", "area_percent_of_strongest": 10, "kinetic_energy_and_motion": "O 77%"}, {"frequency_cm-1": 255, "symmetry": "B1g", "area_percent_of_strongest": "<1", "kinetic_energy_and_motion": "F 50%, O 44%"}, {"frequency_cm-1": 259, "symmetry": "B3g", "area_percent_of_strongest": 37, "kinetic_energy_and_motion": "O 81%; turns CO₃ groups"}, {"frequency_cm-1": 262, "symmetry": "Ag", "area_percent_of_strongest": 33, "kinetic_energy_and_motion": "O 51%, F 47%"}, {"frequency_cm-1": 264, "symmetry": "B3g", "area_percent_of_strongest": 3, "kinetic_energy_and_motion": "O 59%, F 33%"}, {"frequency_cm-1": 271, "symmetry": "B1g", "area_percent_of_strongest": 18, "kinetic_energy_and_motion": "O 88%; turns CO₃ groups"}, {"frequency_cm-1": 273, "symmetry": "B2g", "area_percent_of_strongest": 8, "kinetic_energy_and_motion": "O 52%, F 32%"}, {"frequency_cm-1": 279, "symmetry": "B1g", "area_percent_of_strongest": 5, "kinetic_energy_and_motion": "O 54%, F 29%; shifts CO₃ groups"}, {"frequency_cm-1": 282, "symmetry": "B2g", "area_percent_of_strongest": 3, "kinetic_energy_and_motion": "O 38%, F 30%, Y 25%"}, {"frequency_cm-1": 282, "symmetry": "Ag", "area_percent_of_strongest": 16, "kinetic_energy_and_motion": "O 53%, F 34%"}, {"frequency_cm-1": 287, "symmetry": "B2g", "area_percent_of_strongest": 3, "kinetic_energy_and_motion": "F 71%, O 22%; stretches Y–F"}, {"frequency_cm-1": 290, "symmetry": "B3g", "area_percent_of_strongest": 2, "kinetic_energy_and_motion": "O 48%, Y 26%, F 22%"}, {"frequency_cm-1": 298, "symmetry": "Ag", "area_percent_of_strongest": 9, "kinetic_energy_and_motion": "O 77%, F 20%; turns CO₃ groups"}, {"frequency_cm-1": 303, "symmetry": "B1g", "area_percent_of_strongest": "<1", "kinetic_energy_and_motion": "F 69%, Y 20%; stretches Y–F"}, {"frequency_cm-1": 307, "symmetry": "B3g", "area_percent_of_strongest": 28, "kinetic_energy_and_motion": "F 75%"}, {"frequency_cm-1": 323, "symmetry": "B1g", "area_percent_of_strongest": 7, "kinetic_energy_and_motion": "F 82%"}, {"frequency_cm-1": 335, "symmetry": "Ag", "area_percent_of_strongest": 32, "kinetic_energy_and_motion": "F 87%; stretches Y–F"}, {"frequency_cm-1": 342, "symmetry": "B3g", "area_percent_of_strongest": 1, "kinetic_energy_and_motion": "F 63%, Y 21%"}, {"frequency_cm-1": 343, "symmetry": "B2g", "area_percent_of_strongest": 6, "kinetic_energy_and_motion": "F 70%, O 22%; stretches Y–F"}, {"frequency_cm-1": 695, "symmetry": "Ag", "area_percent_of_strongest": 1, "kinetic_energy_and_motion": "O 94%; bends CO₃ groups"}, {"frequency_cm-1": 699, "symmetry": "B2g", "area_percent_of_strongest": "<1", "kinetic_energy_and_motion": "O 93%; bends CO₃ groups"}, {"frequency_cm-1": 699, "symmetry": "B1g", "area_percent_of_strongest": "<1", "kinetic_energy_and_motion": "O 93%; bends CO₃ groups"}, {"frequency_cm-1": 700, "symmetry": "B3g", "area_percent_of_strongest": 2, "kinetic_energy_and_motion": "O 94%; bends CO₃ groups"}, {"frequency_cm-1": 716, "symmetry": "B1g", "area_percent_of_strongest": 7, "kinetic_energy_and_motion": "O 91%; bends CO₃ groups"}, {"frequency_cm-1": 720, "symmetry": "B3g", "area_percent_of_strongest": 1, "kinetic_energy_and_motion": "O 91%; bends CO₃ groups"}, {"frequency_cm-1": 723, "symmetry": "B2g", "area_percent_of_strongest": 2, "kinetic_energy_and_motion": "O 93%; bends CO₃ groups"}, {"frequency_cm-1": 732, "symmetry": "Ag", "area_percent_of_strongest": 3, "kinetic_energy_and_motion": "O 91%; bends CO₃ groups"}, {"frequency_cm-1": 845, "symmetry": "B3g", "area_percent_of_strongest": "<1", "kinetic_energy_and_motion": "C 79%, O 21%; bends CO₃ groups"}, {"frequency_cm-1": 846, "symmetry": "Ag", "area_percent_of_strongest": "<1", "kinetic_energy_and_motion": "C 79%, O 21%; bends CO₃ groups"}, {"frequency_cm-1": 851, "symmetry": "B1g", "area_percent_of_strongest": "<1", "kinetic_energy_and_motion": "C 78%, O 22%; bends CO₃ groups"}, {"frequency_cm-1": 855, "symmetry": "B2g", "area_percent_of_strongest": "<1", "kinetic_energy_and_motion": "C 78%, O 22%; bends CO₃ groups"}, {"frequency_cm-1": 1090, "symmetry": "B1g", "area_percent_of_strongest": 1, "kinetic_energy_and_motion": "O 99%; stretches C–O symmetrically"}, {"frequency_cm-1": 1091, "symmetry": "B3g", "area_percent_of_strongest": "<1", "kinetic_energy_and_motion": "O 99%; stretches C–O symmetrically"}, {"frequency_cm-1": 1091, "symmetry": "B2g", "area_percent_of_strongest": 1, "kinetic_energy_and_motion": "O 99%; stretches C–O symmetrically"}, {"frequency_cm-1": 1092, "symmetry": "Ag", "area_percent_of_strongest": 100, "kinetic_energy_and_motion": "O 99%; stretches C–O symmetrically"}, {"frequency_cm-1": 1395, "symmetry": "B2g", "area_percent_of_strongest": "<1", "kinetic_energy_and_motion": "C 73%, O 27%; stretches C–O antisymmetrically"}, {"frequency_cm-1": 1396, "symmetry": "Ag", "area_percent_of_strongest": 1, "kinetic_energy_and_motion": "C 73%, O 27%; stretches C–O antisymmetrically"}, {"frequency_cm-1": 1426, "symmetry": "B1g", "area_percent_of_strongest": "<1", "kinetic_energy_and_motion": "C 72%, O 28%; stretches C–O antisymmetrically"}, {"frequency_cm-1": 1473, "symmetry": "B3g", "area_percent_of_strongest": "<1", "kinetic_energy_and_motion": "C 72%, O 28%; stretches C–O antisymmetrically"}, {"frequency_cm-1": 1498, "symmetry": "Ag", "area_percent_of_strongest": 4, "kinetic_energy_and_motion": "C 73%, O 27%; stretches C–O antisymmetrically"}, {"frequency_cm-1": 1506, "symmetry": "B3g", "area_percent_of_strongest": "<1", "kinetic_energy_and_motion": "C 72%, O 28%; stretches C–O antisymmetrically"}, {"frequency_cm-1": 1531, "symmetry": "B1g", "area_percent_of_strongest": 13, "kinetic_energy_and_motion": "C 73%, O 27%; stretches C–O antisymmetrically"}, {"frequency_cm-1": 1587, "symmetry": "B2g", "area_percent_of_strongest": 9, "kinetic_energy_and_motion": "C 72%, O 28%; stretches C–O antisymmetrically"}], "optical_modes_by_where_symmetry_allows_them": {"Raman": "20Ag + 22B1g + 20B2g + 22B3g", "infrared": "21B1u + 19B2u + 21B3u", "neither Raman nor infrared": "20Au"}, "mean_electronic_permittivity": 2.73}, "structure": {"cell": {"a": 9.467, "b": 6.96, "c": 11.805}, "sites": [["Ba", "8d", 0.1203, 0.2382, 0.0711], ["Y", "4c", 0, 0.7726, 0.25], ["C", "8d", 0.1943, 0.4795, 0.3204], ["O", "8d", 0.0894, 0.4797, 0.8862], ["O", "8d", 0.1876, 0.4562, 0.7176], ["O", "8d", 0.202, 0.1197, 0.8552], ["F", "4c", 0, 0.1003, 0.25], ["F", "8d", 0.0941, 0.1504, 0.578]], "relaxed_in": "r²SCAN", "starting_structure": "a measured one from the Crystallography Open Database"}, "ground_state": {"method": "r²SCAN", "program": "dft", "energy_above_hull_meV_per_atom": 0, "magnetic_order": "none"}, "notes_on_the_results": {"notes": ["In the vibration at 1092 cm⁻¹, with the largest move of an atom taken as 0.1 Å, the first-order changes of length include +0.08 to +0.11 Å for C–O (1.27 to 1.30 Å long, and changing most at 1.30), −0.06 to 0.00 Å for Y–O (2.40 to 2.53 Å long, and changing most at 2.40) and −0.07 to −0.03 Å for Ba–O (2.77 to 2.85 Å long, and changing most at 2.85).", "For the three strongest lines, the sites with at least 15% of the kinetic energy are: O2 (35%), O1 (34%) and O3 (31%) in the Ag line at 1092 cm⁻¹; O2 (57%) and O1 (18%) in the B3g line at 259 cm⁻¹; O2 (32%), F2 (28%) and F1 (19%) in the Ag line at 262 cm⁻¹. An element's sites are numbered in the structure's order.", "A separate calculation of its harmonic spectrum, by frozen waves, found no imaginary mode at its own wavevectors."]}, "run_times": {"this_property": ["r²SCAN DFPT Γ-point phonons, permittivity and Born charges with their ground state (56 atoms, 12 k-points, further k-points of its own for the field's response): 4.3 min on 16 vCPUs (AMD EPYC).", "r²SCAN DFPT Raman tensors and χ⁽²⁾ with their ground state (56 atoms, 4 k-points, 16-point k-mesh for the density and further k-points of its own for the field's response): 73 s on 16 vCPUs (AMD EPYC).", "Together these used 88 vCPU-minutes."]}}